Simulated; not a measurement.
{"formula": "Rh5Pd", "space_group": "P4/mmm", "property": "orbital make-up of the electronic states", "method": {"name": "r²SCAN, with Löwdin's projections of the states", "program": "our DFT code", "known_error": "In our tests on 61 crystals, our DFT code and VASP agreed within 0.05 eV on a centre and 1 point on a share nine times in ten, but another choice of orbitals often changes a share by 10 to 60% of itself, and typically moves a centre by 0.1 eV, or by 0.3 for an early metal's d and 0.7 for a metal's p."}, "notes": ["Our DFT code projects the states on free atoms' orbitals, made orthogonal by Löwdin's method, and our own script averages over energy, so counts and shares are approximate.", "A shell's centre is the mean energy of the middle 80% of its filled states, over all its element's atoms, and its marks are the means around their 10% and 90% points. Its count includes its share of the bonds, so a formally empty shell has one too.", "Energies are from the Fermi level, and states are counted down to −12 eV. A shell may have gaps between its marks, so its centre is a mean and needn't be a level. Weight in a distant band can pull a mark far out, and the centre too.", "Densities of states are of both spins, and are converged to about 5%, except beside narrow peaks and in dips. Those at the Fermi level are averaged over about 0.1 eV, so beside a steep edge they take in its tail.", "The rest of the states lies in shells that aren't named, such as most elements' outer s, or in no orbital, as between the atoms. Most metals' empty p shells aren't projected on, so their neighbours' counts and shares take in part of that weight."], "values": {"filled_shells": {"Rh 4d": {"electrons_per_atom": 8.1, "centre_eV": -3.06, "lower_mark_eV": -5.5, "upper_mark_eV": -0.7}, "Pd 4d": {"electrons_per_atom": 9.2, "centre_eV": -3.18, "lower_mark_eV": -5.3, "upper_mark_eV": -0.9}}, "states_at_the_fermi_level_per_eV_per_atom": 1.49, "mean_states_per_eV_per_atom_in_ranges_from_the_fermi_level": {"−1.5 to 0 eV": 1.31, "−0.3 to 0 eV": 1.32, "0 to 0.3 eV": 1.57, "0 to 1.5 eV": 0.97}, "shares_at_the_fermi_level_percent": {"Rh 4d": 82, "Pd 4d": 14, "the rest": 4}, "states_at_the_fermi_level_per_eV_per_atom_of_its_element": {"Rh 4d": 1.46, "Pd 4d": 1.22}}, "structure": {"cell": {"a": 2.697, "c": 11.477}, "sites": [["Rh", "1a", 0, 0, 0], ["Rh", "2g", 0, 0, 0.3272], ["Rh", "2h", 0.5, 0.5, 0.1657], ["Pd", "1d", 0.5, 0.5, 0.5]], "relaxed_in": "r²SCAN", "starting_structure": "a calculated one from the Alexandria database"}, "ground_state": {"method": "r²SCAN", "program": "our DFT code", "energy_above_hull_meV_per_atom": 37, "magnetic_order": "none"}, "notes_on_the_results": {"notes": ["Within 1.5 eV of the Fermi level the density of states, per eV and atom and averaged over about 0.1 eV, is highest (1.73) at +0.30 eV. Within 1.5 eV of the Fermi level it is lowest (0.23) at +1.40 eV."]}, "run_times": {"this_property": ["Our DFT code, r²SCAN single point with density of states (6 atoms, 507 k-points, 3,456-point k-mesh for the density of states): 30 s on 4 vCPUs (AMD EPYC)."]}}